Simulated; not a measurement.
{"formula": "Mg2Rh5B4", "space_group": "Fmmm", "property": "relaxed structure and formation energy", "method": {"name": "r²SCAN", "program": "dft", "known_error": "On alloys and other crystals with few anions or none in our tests, it missed measured formation enthalpies by 0.05 eV per atom and volumes by 1.5% on average. Its competing phases and elements may have used any of our builds. Put on one zero, their energies agreed within 0.13 meV per atom in nine of ten, but about one magnetic run in fifty ended in another state."}, "notes": ["A learned potential took the relaxation's first steps, and DFT finished it. No distortion of lower symmetry was looked for, except any that an order of spins or orbitals brings, so the crystal may be unstable against one.", "The hull is built from a list of measured and predicted phases of these elements, in the same method. Most of those were relaxed by a learned potential and then loosely by DFT, which in a few left the potential's cell as it was.", "In our tests the cohesive energies of 22 transition metals missed by 0.4 eV per atom on average, and a compound carries its elements' errors in proportion.", "The states at the Fermi level are averaged over about 0.1 eV.", "A label such as Rh1 counts that element's sites, in the structure's order.", "The formation energy is relative to hcp Mg, fcc Rh and α-rhombohedral B.", "Our list of phases has no other structure of this formula, so none was compared."], "structure": {"cell": {"a": 5.395, "b": 9.391, "c": 11.132}, "sites": [["Mg", "8i", 0, 0, 0.3641], ["Rh", "4a", 0, 0, 0], ["Rh", "8e", 0.25, 0.25, 0], ["Rh", "8f", 0.25, 0.25, 0.25], ["B", "16m", 0, 0.1554, 0.1338]], "relaxed_in": "r²SCAN", "before_relaxation": {"source": "a guess, made by putting other elements into another crystal's structure, and relaxing or resizing it with learned potentials", "space_group": "Fmmm", "cell": {"a": 5.422, "b": 9.423, "c": 11.107}, "sites": [["Mg", "8i", 0, 0, 0.3648], ["Rh", "4a", 0, 0, 0], ["Rh", "8e", 0.25, 0.25, 0], ["Rh", "8f", 0.25, 0.25, 0.25], ["B", "16m", 0, 0.1585, 0.1327]]}}, "values": {"formation_energy_eV_per_atom": -0.458, "energy_above_hull_meV_per_atom": 62, "cohesive_energy_eV_per_atom": 5.49, "band_gap_eV": 0.0, "states_at_fermi_level_per_eV_per_atom": 0.38, "unenhanced_sommerfeld_coefficient_mJ_per_K2_per_mol_of_atoms": 0.9, "density_g_per_cm3": 7.14, "volume_Å3_per_atom": 12.82, "magnetic_order": "none", "dimensions_of_bonding": 3, "is_polar": false, "nearest_neighbours_Å": {"Rh–B": 2.07, "Mg–B": 2.95}, "neighbours": {"Mg": "6 B (2 at 2.95 and 4 at 3.07 Å), 10 Rh (4 at 2.99, 2 at 3.09 and 4 at 3.10 Å) and 1 Mg at 3.02 Å [2 more B at 3.24 Å]", "Rh1": "4 B at 2.09 Å, 4 Rh at 2.71 Å and 4 Mg at 3.09 Å", "Rh2": "4 B at 2.20 Å, 6 Rh (2 at 2.70, 2 at 2.71 and 2 at 2.78 Å) and 4 Mg at 3.10 Å", "Rh3": "4 B at 2.07 Å, 4 Rh (2 at 2.70 and 2 at 2.78 Å) and 4 Mg at 2.99 Å", "B": "5 Rh (2 at 2.07, 1 at 2.09 and 2 at 2.20 Å) and 3 Mg (1 at 2.95 and 2 at 3.07 Å)"}, "lowest_mixture_of_other_formulas": [{"formula": "Mg5Rh8B4", "space_group": "Cmmm", "share_of_atoms": 0.594, "formation_energy_eV_per_atom": -0.604, "structure_is_by_analogy": true}, {"formula": "RhB", "space_group": "P6_3/mmc", "share_of_atoms": 0.35, "formation_energy_eV_per_atom": -0.435, "structure_is_from": "the Materials Project"}, {"formula": "MgB7", "space_group": "Imma", "share_of_atoms": 0.056, "formation_energy_eV_per_atom": -0.16, "structure_is_from": "the Materials Project"}], "energy_above_that_mixture_meV_per_atom": 62}, "notes_on_the_results": {"notes": ["The relaxed crystal is itself among the listed phases, one built by analogy with a form of Ca₂Rh₅B₄.", "No lower state came from starting with parallel or opposed spins."]}, "run_times": {"relaxation_and_ground_state": ["The learned potential PET-MAD, first guess at the structure, which DFT may not use (11 atoms): 14 s on 4 vCPUs (AMD EPYC).", "r²SCAN single point, 6 runs (11 atoms): from 10 s (60 k-points, spin-polarised) to 18 s (240 k-points, spin-polarised, light settings) on 4 vCPUs (AMD EPYC), summing to 76 s.", "r²SCAN single point, 6 runs: from 8 s (11 atoms, 240 k-points, spin-polarised, light settings) to 25 s (22 atoms, 128 k-points, spin-polarised, light settings) on 16 vCPUs (AMD EPYC), summing to 76 s.", "r²SCAN relaxation, 2 runs (11 atoms): 9 s (256 k-points, 5 steps) and 9 s (9×9×9 k-mesh, 3 steps) on 16 vCPUs (AMD EPYC).", "r²SCAN single point with band energies (11 atoms, 360 k-points, bands at 264 k-points): 12 s on 16 vCPUs (AMD EPYC).", "Together these used 34 vCPU-minutes."]}}